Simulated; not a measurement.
{"formula": "CoP2O7", "space_group": "P-1", "property": "electric field gradients and quadrupole couplings", "method": {"name": "r²SCAN+U (U = 2.3 eV on Co)", "program": "dft", "known_error": "In our tests on 74 crystals, none a known magnet or with a U, 83 quadrupole couplings lay typically 10% from the measured ones, but small ones can be far off, and in four salts with nearly degenerate d orbitals Fe's Mössbauer splittings were mostly 1.6 to 3 times too large."}, "notes": ["The gradients are for atoms at rest. Vzz is the tensor's principal value of largest size. A coupling is the size of eQVzz/h, for the isotope's tabulated quadrupole moment Q (Stone, IAEA, INDC(NDS)-0833, 2021). A site's number counts its element's sites in the structure's order.", "The gradients are those of the magnetic state, whose order, uneven filling of the orbitals or slight distortion can give a site a gradient or an asymmetry that the structure's symmetry forbids. Where it makes a site's atoms differ, the largest is given. An NQR line leaves out the hyperfine field of that order, which would split it.", "The remaining notes are on the crystal's structure and ground state.", "In our tests on oxides, the gap in r²SCAN with a U missed measured ones by 0.5 eV on average, and was about as often too wide as too narrow.", "r²SCAN+U can choose the wrong magnetic order, or give one to a crystal that really has none."], "caution": "The crystal's structure or ground state is in some doubt; see the notes after the results.", "values": {"sites": {"Co1": {"Vzz_1e21_V_per_m2": -15.0, "asymmetry": 0.07, "Vzz_axis": "towards a neighbouring O", "isotope": "59Co", "quadrupole_coupling_size_MHz": 153, "highest_NQR_line_MHz": 32.7}, "Co2": {"Vzz_1e21_V_per_m2": -13.2, "asymmetry": 0.19, "Vzz_axis": "at 81° to its shortest bond (to O)", "isotope": "59Co", "quadrupole_coupling_size_MHz": 134, "highest_NQR_line_MHz": 28.6}, "P1": {"Vzz_1e21_V_per_m2": 4.63, "asymmetry": 0.4}, "P2": {"Vzz_1e21_V_per_m2": 5.18, "asymmetry": 0.27}, "O1": {"Vzz_1e21_V_per_m2": 11.9, "asymmetry": 0.53, "isotope": "17O", "quadrupole_coupling_size_MHz": 7.35, "highest_NQR_line_MHz": 2.1}, "O2": {"Vzz_1e21_V_per_m2": 12.0, "asymmetry": 0.35, "isotope": "17O", "quadrupole_coupling_size_MHz": 7.43, "highest_NQR_line_MHz": 2.18}, "O3": {"Vzz_1e21_V_per_m2": 13.1, "asymmetry": 0.46, "isotope": "17O", "quadrupole_coupling_size_MHz": 8.1, "highest_NQR_line_MHz": 2.34}, "O4": {"Vzz_1e21_V_per_m2": 12.0, "asymmetry": 0.49, "isotope": "17O", "quadrupole_coupling_size_MHz": 7.41, "highest_NQR_line_MHz": 2.13}, "O5": {"Vzz_1e21_V_per_m2": 11.7, "asymmetry": 0.34, "isotope": "17O", "quadrupole_coupling_size_MHz": 7.22, "highest_NQR_line_MHz": 2.12}, "O6": {"Vzz_1e21_V_per_m2": 11.8, "asymmetry": 0.39, "isotope": "17O", "quadrupole_coupling_size_MHz": 7.31, "highest_NQR_line_MHz": 2.13}, "O7": {"Vzz_1e21_V_per_m2": 11.6, "asymmetry": 0.66, "isotope": "17O", "quadrupole_coupling_size_MHz": 7.16, "highest_NQR_line_MHz": 2.0}}}, "structure": {"cell": {"a": 4.607, "b": 6.686, "c": 7.665, "alpha": 91.28, "beta": 92.78, "gamma": 105.55}, "sites": [["Co", "1a", 0, 0, 0], ["Co", "1h", 0.5, 0.5, 0.5], ["P", "2i", 0.0268, 0.6381, 0.2622], ["P", "2i", 0.3902, 0.7577, 0.81], ["O", "2i", 0.142, 0.3323, 0.5771], ["O", "2i", 0.1395, 0.8312, 0.1598], ["O", "2i", 0.1934, 0.5351, 0.8647], ["O", "2i", 0.2, 0.9126, 0.8205], ["O", "2i", 0.3022, 0.5563, 0.302], ["O", "2i", 0.3409, 0.21, 0.0575], ["O", "2i", 0.4559, 0.7412, 0.6183]], "relaxed_in": "r²SCAN+U (U = 2.3 eV on Co)", "starting_structure": "a calculated one from the Open Quantum Materials Database"}, "ground_state": {"method": "r²SCAN+U", "program": "dft", "energy_above_hull_meV_per_atom": 112, "magnetic_order": "antiferromagnetic"}, "notes_on_the_results": {"notes": ["By Löwdin's projections, Co1's d orbitals hold 6.98 electrons, and dxy + dx²−y² − (dxz + dyz)/2 − dz² is −0.54, with z along the axis of Vzz; Co2's d orbitals hold 6.98 electrons, and dxy + dx²−y² − (dxz + dyz)/2 − dz² is −0.50, with z along the axis of Vzz. These counts move charge from anions to cations, so they compare only between sites with like neighbours, and to about 0.03 electron. A positive imbalance makes Vzz more positive, but uneven p orbitals, which aren't counted, often outweigh it.", "The remaining notes are on the crystal's structure and ground state.", "The electrons with a U may settle in several states, and this is the lowest that a search found in this cell."]}, "run_times": {"this_property": ["r²SCAN+U single point with electric field gradients (40 atoms, 96 k-points, spin-polarised): 4.2 min on 16 vCPUs (AMD EPYC).", "r²SCAN+U single point (40 atoms, 96 k-points, spin-polarised): 3.0 min on 16 vCPUs (AMD EPYC).", "Together these used 1.9 vCPU-hours."]}}